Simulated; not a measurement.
{"formula": "Sr4RhTaO8", "space_group": "Cmmm", "property": "point defect", "of": {"defect": "interstitial O"}, "method": {"name": "r²SCAN supercell at one k-point, searched from several starting structures in PBEsol, corrected for its size, and set against HSE06's band edges", "program": "VASP 6.6.1, with our DFT code for the band edges and the permittivity, and pydefect 0.10.1 for the correction"}, "notes": ["Charges from 0 to −2 were calculated, in a supercell of 84 atoms whose images lie 11.1 Å apart. There, at one mean-value k-point, away from Γ, VASP relaxed nine defect structures with PBEsol, and then, with r²SCAN, the best at each charge that the defect held. A relaxation stops, often at its first step in the second functional, once it is predicted to gain under 4 meV more in the first or 8 meV in the second, and that gain is counted. One that runs out of steps may have up to 50 meV left. The size correction (after Kumagai and Oba) uses a static permittivity of 13 to 21 by axis.", "Each charge's spin was chosen at a k-point that splits degenerate levels, and in PBEsol unless another came close there, so a higher one may be the true one. Only its likeliest places were calculated, so a lower one may have been missed. Only the nearest neighbours are listed, so longer bonds may be left out. In such a compound of Rh and Ta, HSE06's gap may be too wide as well as too narrow, and the levels' depths err with it. The edges' error also passes into the formation energies of charged states, and of those with a shallow or localised carrier.", "The remaining notes are on the crystal's structure and ground state.", "In our tests on compounds of Rh, Ir, Pd, Pt or Au with oxygen or a halogen, the gap in r²SCAN was typically 30 to 50% narrower than HSE06's, which may itself be too wide."], "structure": {"cell": {"a": 5.574, "b": 12.697, "c": 5.568}, "sites": [["Sr", "4i", 0, 0.3524, 0], ["Sr", "4j", 0, 0.1453, 0.5], ["Rh", "2a", 0, 0, 0], ["Ta", "2c", 0.5, 0, 0.5], ["O", "4i", 0, 0.1642, 0], ["O", "4j", 0, 0.34, 0.5], ["O", "8o", 0.2529, 0, 0.2539]], "relaxed_in": "r²SCAN", "starting_structure": "a guess, made by putting other elements into another crystal's structure, and relaxing or resizing it with learned potentials"}, "values": {"host_band_gap_eV": 3.5, "stable_charges": [0, -2], "further_charges_may_be_stable": true, "transition_levels": [{"charges": "0/-2", "above_valence_band_eV": 1.59, "below_conduction_band_eV": 1.91}], "formation_energy_with_fermi_level_at_valence_band_top_eV": {"0": 1.56, "-1": 3.24, "-2": 4.73}, "formation_energy_with_fermi_level_in_mid_gap_eV": 1.23, "growth_for_these_energies": {"favours_the_defect": "most", "chemical_potentials_from_elements_at_0_K_eV": {"O": -1.1}, "in_equilibrium_with": ["O₂ gas at 1000 K and 1 bar"]}, "opposite_growth": {"chemical_potentials_from_elements_at_0_K_eV": {"O": -2.17}, "in_equilibrium_with": ["elemental Rh", "solid Sr₆Ta₂O₁₁ (structure by analogy)", "solid SrO from the Materials Project"], "adds_to_formation_energy_eV": 1.07}}, "ground_state": {"method": "r²SCAN", "program": "our DFT code", "energy_above_hull_meV_per_atom": 0, "magnetic_order": "none"}, "notes_on_the_results": {"notes": ["Aligned by the mean electrostatic potential, HSE06's valence-band top lies 0.96 eV below r²SCAN's, and its conduction-band bottom 0.68 eV above r²SCAN's, whose gap is 1.86 eV with the supercell's settings. These values leave out spin–orbit coupling, which hardly changes the ground state's gap. Unless it is said below, a deep level stays put while those edges move, so its depth changes by that edge's shift.", "The level (0/−2) takes more than one electron at once, but there the charge −1 lies 0.10 eV higher, so near that a negative U isn't shown.", "At a charge of −2, it has 4 Sr at 2.26 to 2.30 Å and 2 O at 2.71 Å. At a charge of 0, it has 1 O at 1.50 Å.", "From its element at 0 K, whatever else that would form, it costs 1.10 eV less.", "At a charge of 0 the defect can capture an electron from the conduction-band bottom, which frees 1.81 eV. Its luminescence isn't settled, since with the atoms held the charge of −1 didn't stay on the defect, so these numbers are only for information. The atoms then rearrange, by 11.6 amu^½ Å in mass-weighted distance, and give 1.79 eV to phonons, so the emission peaks at 0.02 eV. Of that relaxation, 0.10 eV is the correction for the cell's size, mostly for the ions' polarisation beyond it. The motion and its forces are only those within the cell. An atom moves by 1.5 Å or more, so that distance is too long if a like site lies nearer. By the forces that set off that motion, the phonons' mean energy is 20 meV, and so the Huang–Rhys factor is 90. That makes the band 0.44 eV wide at half its height in the cold, and 0.73 eV at 300 K. The two states' parabolas cross 0.00 eV up, which is the classical barrier to capture without light. Any error in HSE06's gap passes into these energies. This capture is at the level (0/−1), 1.69 eV above the valence-band top and 1.81 eV below the conduction-band bottom. That isn't among the levels above, since the state at a charge of −1 misses being stable by 0.10 eV where it comes nearest. In that state, with one unpaired electron and 65% of the atoms' spin on three O, it has 4 Sr at 2.32 to 2.35 Å and 4 O at 2.62 to 2.73 Å.", "No run was made at a positive charge, since the search stops where PBEsol shows no level of the defect's own for more holes, so such a state isn't ruled out.", "O₂ is taken as no richer than at 1000 K and 1 bar, and all else is at 0 K. With the Fermi level less than 1.13 eV below the conduction-band bottom its energy is below zero, so it would form until it had pushed the Fermi level back."], "on_the_method": {"known_error": "This sort of defect wasn't checked systematically, but donors' levels deeper than 0.1 eV were 0.4 eV from measured ones on average, and anion vacancies' 0.6 eV; formation energies were 0.5 eV off for Schottky and Frenkel pairs, nearly all in halides, and a like calculation of neutral oxygen vacancies was 0.8 eV off."}}, "run_times": {"this_property": ["Our DFT code, r²SCAN single point (14 atoms, 48 k-points): 13 s on 4 vCPUs (Intel Xeon).", "Our DFT code, HSE06 single point with band energies (14 atoms, 48 k-points, bands at 3 k-points): 2.2 min on 16 vCPUs (Intel Xeon).", "Our DFT code, r²SCAN single point with band energies (14 atoms, 162 k-points, bands at 4 k-points): 22 s on 4 vCPUs (Intel Xeon).", "Our DFT code, r²SCAN DFPT Γ-point phonons, permittivity and Born charges with their ground state (14 atoms, 96 k-points, further k-points of its own for the field's response): 52 s on 16 vCPUs (AMD EPYC).", "pydefect, finite-size charge corrections, 15 runs: 3 to 5 s each on 4 vCPUs (Intel Xeon), summing to 55 s.", "Its runs, timed or not, include those on the perfect crystal, and any on an element, but not those behind its hull of competing phases."]}}